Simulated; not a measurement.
{"formula": "Cs3KMg2Cl8", "space_group": "P-3m1", "property": "electric field gradients and quadrupole couplings", "method": {"name": "r²SCAN+rVV10", "program": "dft", "known_error": "In our tests on 74 crystals, 83 quadrupole couplings of various elements lay typically 10% from the measured ones, and within 25% four times in five, though small ones can be far off."}, "notes": ["The gradients are for atoms at rest. Vzz is the tensor's principal value of largest size. A coupling is the size of eQVzz/h, for the isotope's tabulated quadrupole moment Q (Stone, IAEA, INDC(NDS)-0833, 2021). A site's number counts its element's sites in the structure's order.", "The remaining notes are on the crystal's structure and ground state.", "The gap of a halide in r²SCAN+rVV10 is typically 25 to 35% too narrow, by our tests."], "structure": {"cell": {"a": 7.461, "c": 9.711}, "sites": [["Cs", "1a", 0, 0, 0], ["Cs", "2d", "1/3", "2/3", 0.3779], ["K", "1b", 0, 0, 0.5], ["Mg", "2d", "1/3", "2/3", 0.8051], ["Cl", "2d", "1/3", "2/3", 0.0399], ["Cl", "6i", 0.1708, 0.8292, 0.7005]], "relaxed_in": "r²SCAN+rVV10", "starting_structure": "a calculated one from the Alexandria database"}, "values": {"sites": {"Cs1": {"Vzz_1e21_V_per_m2": -5.46, "asymmetry": 0.0, "isotope": "133Cs", "quadrupole_coupling_size_MHz": 0.453, "highest_NQR_line_MHz": 0.097}, "Cs2": {"Vzz_1e21_V_per_m2": -4.84, "asymmetry": 0.0, "isotope": "133Cs", "quadrupole_coupling_size_MHz": 0.401, "highest_NQR_line_MHz": 0.086}, "K": {"Vzz_1e21_V_per_m2": -1.6, "asymmetry": 0.0, "isotope": "39K", "quadrupole_coupling_size_MHz": 2.33, "highest_NQR_line_MHz": 1.16}, "Mg": {"Vzz_1e21_V_per_m2": -1.18, "asymmetry": 0.0, "isotope": "25Mg", "quadrupole_coupling_size_MHz": 5.67, "highest_NQR_line_MHz": 1.7}, "Cl1": {"Vzz_1e21_V_per_m2": 5.11, "asymmetry": 0.0, "Vzz_axis": "along c (towards a neighbouring Mg)", "isotope": "35Cl", "quadrupole_coupling_size_MHz": 10.1, "highest_NQR_line_MHz": 5.04}, "Cl2": {"Vzz_1e21_V_per_m2": 3.78, "asymmetry": 0.06, "Vzz_axis": "towards a neighbouring Mg", "isotope": "35Cl", "quadrupole_coupling_size_MHz": 7.48, "highest_NQR_line_MHz": 3.74}}}, "ground_state": {"method": "r²SCAN+rVV10", "program": "dft", "energy_above_hull_meV_per_atom": 62, "magnetic_order": "none"}, "notes_on_the_results": {"notes": ["By Löwdin's projections, Cl1's p orbital along the axis of Vzz holds 1.83 electrons, and the two across it 1.93 each on average; Cl2's p orbital along the axis of Vzz holds 1.88 electrons, and the two across it 1.90 each on average. These counts move charge from anions to cations, so they compare only between sites with like neighbours, and to about 0.03 electron. In our tests an imbalance of under 0.2 electron followed the gradient poorly."]}, "run_times": {"this_property": ["r²SCAN+rVV10 single point with electric field gradients (14 atoms, 100 k-points): 31 s on 4 vCPUs (Intel Xeon).", "r²SCAN+rVV10 single point (14 atoms, 100 k-points): 39 s on 4 vCPUs (Intel Xeon).", "Together these used 4.7 vCPU-minutes."]}}